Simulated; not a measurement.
{"formula": "MgRhTeO6", "space_group": "P-31c", "property": "Bader charges", "method": {"name": "r²SCAN, with Bader's analysis of the density", "program": "our DFT code", "known_error": "In our tests on over 100 crystals, our DFT code's and VASP's mean charges of an element differed by 0.01 e in the median, and by about 0.3 e at most, in perchlorates, where our DFT code's match a calculation with all the electrons."}, "notes": ["A Bader charge is not an oxidation state: in a salt it's usually smaller, and in an alloy it also counts how the atoms share the space.", "Our own script averages the atoms' charges, and gives any maximum of the density on a bond between two like atoms of a non-metal or metalloid to those atoms.", "Electrons between the atoms, as in an electride, count as an atom's unless the density has a maximum there.", "The values leave out spin–orbit coupling.", "The remaining notes are on the crystal's structure and ground state.", "Without a U, r²SCAN can turn an insulating oxide or halide with moments into a metal.", "The magnetic orders were compared without spin–orbit coupling, which is strong on Rh, and can change which is lowest.", "r²SCAN can give a metal moments that are too large, or that the real one lacks, and can choose the wrong order."], "structure": {"cell": {"a": 5.1, "c": 8.914}, "sites": [["Mg", "2b", 0, 0, 0], ["Rh", "2c", "1/3", "2/3", 0.25], ["Te", "2d", "2/3", "1/3", 0.25], ["O", "12i", 0.0068, 0.3519, 0.6329]], "relaxed_in": "r²SCAN", "starting_structure": "a calculated one from the Alexandria database"}, "values": {"mean_charges_e": {"Mg": 1.79, "Rh": 1.64, "Te": 3.37, "O": -1.13}, "mean_basin_volumes_Å3": {"Mg": 5.0, "Rh": 10.8, "Te": 8.7, "O": 12.7}}, "ground_state": {"method": "r²SCAN", "program": "our DFT code", "energy_above_hull_meV_per_atom": 57, "magnetic_order": "ferromagnetic"}, "run_times": {"this_property": ["Our DFT code, r²SCAN single point with Bader charges (18 atoms, 432 k-points, spin-polarised): 61 s on 16 vCPUs (AMD EPYC)."]}}